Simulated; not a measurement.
{"formula": "CsBe2(BO3)F2", "space_group": "R32", "property": "Seebeck coefficient against doping and temperature", "of": {"carriers": "holes"}, "method": {"name": "Boltzmann equation at a constant relaxation time, on HSE06's bands with spin–orbit coupling, as our own script fitted them to its levels and r²SCAN's", "program": "The DFT code and BoltzTraP2 26.3.1", "known_error": "In our only tests with gaps over 1 eV in r²SCAN, on three oxides and TiCoSb, whose gaps reach 2.2 eV, it fell short of all 14 measured coefficients, typically by a third."}, "notes": ["BoltzTraP2 interpolated the bands from 87 k-points that symmetry leaves distinct, and misses further points near the edges by about 1 meV.", "Each mass is that of one parabolic band with as many holes and the same conductivity or Seebeck coefficient.", "While one sign of carrier conducts, the coefficient depends on how the relaxation time changes with energy, and not on its length. The second set of values has scattering in proportion to the density of states, which in doped crystals missed measurements by more, nearly always falling short, and sometimes had the wrong sign.", "Doping only moves the Fermi level in the static crystal's bands, which is crude at 10²¹ per cm³. Phonon drag and polarons are left out, and whether the crystal can be so doped or so heated isn't calculated.", "The remaining notes are on the crystal's structure and ground state.", "The gap in r²SCAN is typically 20 to 30% too narrow, by our tests."], "caution": "Some of these results are doubtful; see the notes after them.", "structure": {"cell": {"a": 4.459, "c": 21.36}, "sites": [["Cs", "3a", 0, 0, 0], ["Be", "6c", 0, 0, 0.1925], ["B", "3b", 0, 0, 0.5], ["O", "9e", 0.3079, 0, 0.5], ["F", "6c", 0, 0, 0.2642]], "relaxed_in": "r²SCAN", "starting_structure": "a measured one from the Crystallography Open Database"}, "values": {"net_doping_per_cm3": [1e+18, 1e+19, 1e+20, 1e+21], "seebeck_coefficient_microvolt_per_K": {"300 K": [711, 513, 316, 126], "600 K": [776, 578, 380, 184], "900 K": [817, 619, 420, 224]}, "seebeck_coefficient_with_scattering_by_density_of_states_microvolt_per_K": {"300 K": [661, 463, 272, 104], "600 K": [740, 542, 344, 150], "900 K": [781, 582, 384, 187]}, "seebeck_coefficient_by_axis_microvolt_per_K": {"a": {"300 K": [712, 513, 316, 126], "600 K": [776, 578, 380, 184], "900 K": [816, 618, 420, 223]}, "c": {"300 K": [633, 436, 244, 138], "600 K": [799, 601, 406, 236], "900 K": [871, 673, 476, 285]}}, "conductivity_over_relaxation_time_1e18_per_ohm_m_s": {"300 K": [0.0086, 0.086, 0.85, 7.8], "600 K": [0.0068, 0.068, 0.68, 6.3], "900 K": [0.0053, 0.052, 0.52, 4.9]}, "conductivity_over_relaxation_time_by_axis_1e18_per_ohm_m_s": {"a": {"300 K": [0.013, 0.13, 1.3, 12], "600 K": [0.01, 0.1, 1.0, 9.3], "900 K": [0.0078, 0.078, 0.77, 7.2]}, "c": {"300 K": [0.00024, 0.0024, 0.021, 0.12], "600 K": [0.00015, 0.0015, 0.015, 0.14], "900 K": [0.00014, 0.0014, 0.014, 0.14]}}, "fermi_level_below_the_valence_band_top_eV": {"300 K": [-0.15, -0.09, -0.03, 0.05], "600 K": [-0.36, -0.24, -0.12, 0.02], "900 K": [-0.59, -0.41, -0.23, -0.04]}, "conductivity_mass_in_electron_masses": {"300 K": [3.3, 3.3, 3.3, 3.6], "600 K": [4.1, 4.1, 4.2, 4.5], "900 K": [5.4, 5.4, 5.4, 5.8]}, "seebeck_mass_in_electron_masses": {"300 K": [5.4, 5.4, 5.4, 4.8], "600 K": [4.5, 4.5, 4.4, 4.2], "900 K": [4.1, 4.1, 4.1, 3.9]}, "highest_power_factor_over_relaxation_time_1e10_W_per_m_K2_s": {"300 K": 14, "600 K": 21, "900 K": 24}, "doping_at_that_power_factor_per_cm3": {"300 K": 6e+20, "600 K": 1e+21, "900 K": 1e+21}, "seebeck_coefficient_at_that_power_factor_microvolt_per_K": {"300 K": 169, "600 K": 184, "900 K": 224}, "gap_of_these_bands_eV": 7.81}, "ground_state": {"method": "r²SCAN", "program": "dft", "energy_above_hull_meV_per_atom": 0, "magnetic_order": "none"}, "notes_on_the_results": {"notes": ["The bands are r²SCAN's, corrected by a fit to HSE06's own levels at 56 k-points. Near the edges the fit misses a point that is left out of it by about 1 meV, on average.", "The bands have a gap of 7.81 eV, against a gap of 6.67 eV in r²SCAN with spin–orbit coupling.", "Within 0.3 eV of their top, the valence bands have maxima at the zone-boundary point k = (0, 0, 1.5) (one valley, shared by 2 bands). Here k is in the reciprocal axes of the conventional cell. Valleys with a barrier of under 15 meV between them count as one.", "The values without an axis are for grains of all orientations side by side. It can conduct under 5% as well along c as it does at best, so the coefficient there is of little use.", "The highest power factor is sought among the dopings of 10¹⁷ to 10²¹ per cm³ that give the coefficient the carriers' own sign, and leave the Fermi level within 0.5 eV of the gap. At 600 and 900 K it is still rising at one of those limits."]}, "run_times": {"this_property": ["r²SCAN+SOC single point with band energies, 3 runs (9 atoms, 108 k-points): from 7 s (bands at 18 k-points) to 10 s (bands at 42 k-points) on 16 vCPUs (AMD EPYC), summing to 26 s.", "r²SCAN+SOC single point with band energies (9 atoms, 108 k-points, bands at 8 k-points): 12 s on 4 vCPUs (AMD EPYC).", "Gaussian-process model of a hybrid's correction to the bands, 3 runs: 1 to 2 s each on 4 vCPUs (Intel Xeon), summing to 4 s.", "HSE06+SOC single point with band energies, 2 runs (9 atoms, 49 k-points, light settings): 64 s (bands at 20 k-points) and 76 s (bands at 28 k-points) on 16 vCPUs (AMD EPYC).", "BoltzTraP2, band interpolation and Boltzmann transport (9 atoms, 10 bands, 87 irreducible k-points): 8 s on 4 vCPUs (Intel Xeon).", "BoltzTraP2, band interpolation and search for valleys (9 atoms, 10 bands, 87 irreducible k-points): 3 s on 4 vCPUs (AMD EPYC).", "Together these used 46 vCPU-minutes."]}}